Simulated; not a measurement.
{"material": "amorphous SiO₂/largely crystalline HfO₂ with an oxide layer of 75% Sr and 25% Nb", "family": "dipole layers between amorphous silica and largely crystalline hafnia", "design": {"dopant": "Nb", "codopant": "Sr", "share": 75}, "added_cations_1e14_per_cm2": {"Nb": 1.81, "Sr": 5.44}, "method": "Learned potentials made this structure. NEP89 quenched the two films, and PET-MAD relaxed them, and then, with every mass set to 25 u, melted the middle of the stack at 5000 K, held it at 3200 K for 4.5 ps, cooled it to 1400 K in 9 ps and then to 100 K, and relaxed it. r²SCAN at 500 eV (PAW, Γ point, dipole correction) then relaxed it for up to 12 steps, towards 0.12 eV/Å. Atoms tagged 0 stayed where the potentials put them, and those tagged 2 moved as one body. The undoped stacks' and crystalline oxides' values were calculated beforehand in the DFT code, with the same PAW files. A threshold shift is the vacuum step of a blank, which is the same stack with a layer of HfO₂, less this stack's.", "check_against_measurements": "This method missed its check: for six elements, differences between mean shifts were 0.32 V off, where 0.25 was allowed and predicting no change gives 0.44. That supports a large change's direction, and not its size. The other quantities are unchecked. No measured shift was compared for Nb. Measured with Sr alone, in other stacks: the most negative of five caps of unknown dose (Kirsch et al., Applied Physics Letters, 2008), whose shifts were 0.25 to 0.6 V in size (Sivasubramani et al., VLSI Symposium 2007).", "limits": "There is no silicon channel, gate metal or fixed charge, and the layer was put at the interface by hand. The potentials have no explicit long-range electrostatics. PET-MAD's energies favour large dipoles more than r²SCAN's do, so it probably exaggerates differences between layers. The slab's free faces can set its gap. The melt's height is fixed by an assumed volume for each oxide, which the added thickness mostly repeats.", "note": "This is one small glass. Its step scatters from glass to glass by 0.6 to 1.2 V, depending on the layer, so only the mean of many is a prediction. A state's shares are as the DFT code divides it among the atoms, and another division would give other shares.", "zero_of_the_shifts": "The blank only adds HfO₂ to HfO₂, which should shift nothing, yet its vacuum step lies 0.26 ± 0.05 V from that of the stack with no layer, for an unknown cause. So the zero of these shifts is unsure by about that much, and those from the blank were mostly more negative than the measured ones.", "threshold_shift_of_all_cells_V": {"mean": -0.974, "standard_error": 0.083, "cells": 128, "mean_from_the_stack_with_no_layer": -0.709}, "r2SCAN": {"vacuum_step_hafnia_less_silica_eV": 1.363, "slab_gap_eV": 2.79, "highest_filled_state_shares": {"O": 0.95, "Si": 0.0, "Hf": 0.04, "Sr": 0.0, "Nb": 0.0}, "lowest_empty_state_shares": {"O": 0.67, "Si": 0.19, "Hf": 0.0, "Sr": 0.14, "Nb": 0.0}, "threshold_shift_V": -2.888, "largest_force_left_eV_per_angstrom": 0.072, "dopants": {"Nb": {"effective_coordination_number": 4.37, "oxygen_bond_angstrom": 1.914, "share_of_its_oxygens_on_Si": 0.22, "share_of_its_oxygens_on_Hf": 0.56}, "Sr": {"effective_coordination_number": 5.38, "oxygen_bond_angstrom": 2.519, "share_of_its_oxygens_on_Si": 0.5, "share_of_its_oxygens_on_Hf": 0.5}}, "Si_O_Si_bridges": 43, "oxygens_on_one_Si": 10, "O_O_bonds": 0}, "structure_from_the_learned_potentials": {"cell_angstrom": [10.5, 10.5, 29.0], "elements": "O Si Si O O O Si O O O O Si O Si Si O Si Si O O O Si Si O O O O O O O O O Si O O O Si Si O O O Si O O O O Si O Si O Si O O O O Si O O Si Si O O Si Si O O Si O Si O O O Hf O O Hf O O Hf O O O Hf Hf Hf O O Hf O O Hf O O Hf O O O Hf O O O O O O Hf Hf O O O O O O O O O O O Hf Hf O O O O O O Hf Hf O O Hf O O Hf Hf Hf O O O O Hf O Hf Hf Hf O Sr O Sr O Sr O O O Nb O Sr Sr O Nb O O Sr O", "tags": "1101111001111010111110111011011110010100000000110000011001111100100100001221221122211221221112221111111221112112122212211121221222112222211112211111111111111111111", "positions_angstrom": [[1.354, 2.487, 9.662], [2.129, 8.284, 9.358], [0.545, 3.571, 8.81], [0.208, 2.256, 12.258], [0.06, 4.601, 9.976], [7.996, 2.42, 11.89], [3.934, 0.732, 12.004], [4.433, 6.752, 5.223], [5.133, 9.379, 5.719], [8.557, 9.008, 10.316], [4.841, 5.482, 9.472], [9.677, 5.706, 10.783], [8.941, 0.357, 13.129], [8.955, 9.348, 6.86], [7.129, 8.603, 11.022], [5.259, 4.156, 5.279], [1.065, 7.636, 12.152], [7.618, 9.938, 13.572], [2.118, 6.673, 12.915], [2.469, 1.116, 11.314], [8.674, 4.902, 11.746], [8.358, 6.497, 8.113], [2.337, 9.529, 13.894], [6.399, 4.427, 12.674], [2.354, 3.724, 11.952], [4.256, 7.725, 7.66], [8.924, 6.512, 9.599], [10.235, 6.715, 11.907], [6.817, 6.023, 8.037], [4.446, 1.854, 12.982], [0.995, 8.951, 13.106], [6.8, 9.729, 12.15], [5.853, 10.459, 9.483], [9.848, 2.943, 7.836], [9.446, 10.3, 8.073], [6.034, 8.886, 9.83], [4.066, 5.213, 5.657], [1.588, 2.494, 11.39], [5.896, 3.523, 7.689], [5.955, 1.586, 5.764], [10.474, 4.151, 5.546], [6.244, 3.152, 6.143], [1.408, 8.662, 7.896], [2.59, 8.597, 5.656], [10.284, 9.016, 5.934], [8.441, 7.936, 7.433], [7.415, 3.906, 11.558], [9.672, 0.848, 10.519], [6.064, 0.06, 6.377], [7.864, 3.404, 5.957], [1.165, 8.214, 6.363], [2.559, 4.74, 5.209], [1.379, 4.453, 7.712], [7.322, 0.652, 9.453], [3.579, 9.836, 12.813], [1.242, 4.994, 6.161], [0.971, 6.608, 6.192], [2.558, 6.681, 9.278], [9.315, 1.45, 11.998], [8.776, 10.429, 9.566], [7.048, 7.128, 11.628], [6.922, 4.046, 9.991], [9.262, 3.897, 6.621], [3.867, 6.323, 8.45], [3.269, 9.335, 9.543], [5.434, 0.229, 7.877], [4.122, 8.143, 6.062], [1.175, 8.251, 10.639], [6.134, 4.733, 8.75], [9.126, 5.378, 7.263], [7.634, 10.082, 6.22], [3.843, 5.244, 7.256], [3.607, 2.1, 18.103], [5.635, 7.734, 21.974], [5.634, 10.457, 21.78], [10.479, 2.727, 18.391], [9.134, 7.733, 21.972], [7.386, 5.247, 23.735], [9.736, 5.322, 16.339], [0.322, 4.808, 18.247], [9.137, 10.456, 21.781], [0.384, 2.806, 23.785], [9.134, 3.954, 23.362], [9.187, 5.541, 19.592], [7.469, 2.431, 18.248], [3.883, 5.248, 23.736], [9.132, 2.483, 21.972], [2.021, 6.325, 15.131], [3.884, 8.056, 23.787], [7.384, 2.806, 23.791], [9.285, 10.472, 19.664], [0.188, 1.614, 20.098], [8.548, 6.398, 17.831], [9.136, 9.203, 23.364], [0.385, 8.055, 23.787], [0.385, 10.498, 23.738], [1.917, 0.3, 14.761], [2.17, 6.0, 18.959], [5.678, 3.089, 18.881], [6.156, 0.799, 17.835], [7.349, 6.384, 20.14], [8.507, 5.64, 14.712], [0.503, 9.62, 19.227], [0.383, 5.248, 23.736], [2.135, 3.953, 23.362], [6.751, 7.501, 18.445], [3.764, 6.322, 20.202], [6.734, 0.152, 14.668], [7.384, 10.496, 23.738], [4.0, 0.891, 20.018], [3.264, 4.047, 19.053], [9.136, 5.207, 21.778], [5.938, 7.605, 16.562], [2.135, 10.456, 21.781], [5.635, 5.208, 21.779], [5.635, 2.482, 21.975], [0.412, 7.035, 16.177], [5.635, 3.954, 23.362], [7.384, 6.618, 22.262], [5.161, 8.727, 19.041], [9.16, 1.114, 18.007], [0.417, 6.455, 20.139], [2.135, 2.482, 21.973], [3.74, 5.201, 14.736], [3.884, 2.806, 23.788], [3.884, 1.367, 22.264], [5.027, 4.764, 19.753], [7.385, 8.055, 23.789], [2.134, 5.207, 21.779], [2.135, 9.203, 23.363], [5.517, 5.841, 18.22], [7.745, 9.192, 19.221], [0.384, 6.618, 22.261], [5.635, 9.204, 23.364], [0.383, 1.367, 22.262], [2.134, 7.734, 21.971], [3.884, 10.497, 23.739], [2.931, 0.045, 17.889], [4.227, 2.099, 16.282], [2.468, 9.658, 19.573], [0.832, 4.68, 15.247], [7.384, 1.368, 22.264], [3.884, 6.618, 22.261], [5.876, 10.443, 19.601], [2.346, 7.945, 18.678], [6.078, 2.561, 14.549], [5.811, 6.621, 14.244], [4.83, 9.885, 16.163], [3.07, 6.05, 16.967], [2.925, 0.85, 8.762], [7.494, 1.229, 20.113], [8.072, 8.376, 13.915], [8.658, 3.621, 19.446], [5.009, 5.887, 16.164], [4.844, 0.714, 10.521], [0.958, 9.362, 16.693], [2.302, 2.695, 14.864], [2.787, 8.389, 15.01], [7.45, 6.587, 13.544], [6.06, 4.463, 16.118], [1.675, 2.369, 17.488], [4.074, 5.296, 12.292], [8.917, 3.418, 16.928]]}, "structure_after_r2SCAN": {"cell_angstrom": [10.5, 10.5, 29.0], "elements": "O Si Si O O O Si O O O O Si O Si Si O Si Si O O O Si Si O O O O O O O O O Si O O O Si Si O O O Si O O O O Si O Si O Si O O O O Si O O Si Si O O Si Si O O Si O Si O O O Hf O O Hf O O Hf O O O Hf Hf Hf O O Hf O O Hf O O Hf O O O Hf O O O O O O Hf Hf O O O O O O O O O O O Hf Hf O O O O O O Hf Hf O O Hf O O Hf Hf Hf O O O O Hf O Hf Hf Hf O Sr O Sr O Sr O O O Nb O Sr Sr O Nb O O Sr O", "tags": "1101111001111010111110111011011110010100000000110000011001111100100100001221221122211221221112221111111221112112122212211121221222112222211112211111111111111111111", "positions_angstrom": [[1.392, 2.494, 9.615], [2.125, 8.288, 9.346], [0.545, 3.571, 8.81], [0.302, 2.31, 12.196], [0.075, 4.591, 9.98], [8.106, 2.442, 11.813], [4.005, 0.763, 11.926], [4.433, 6.752, 5.223], [5.133, 9.379, 5.719], [8.604, 9.03, 10.272], [4.842, 5.474, 9.461], [9.718, 5.731, 10.768], [9.05, 0.365, 13.026], [8.955, 9.348, 6.86], [7.164, 8.622, 10.942], [5.259, 4.156, 5.279], [1.101, 7.681, 12.083], [7.717, 9.96, 13.454], [2.232, 6.749, 12.737], [2.536, 1.152, 11.247], [8.673, 4.958, 11.706], [8.358, 6.497, 8.113], [2.466, 9.58, 13.741], [6.412, 4.377, 12.577], [2.472, 3.781, 11.81], [4.256, 7.725, 7.66], [8.996, 6.532, 9.564], [10.278, 6.724, 11.901], [6.817, 6.023, 8.037], [4.528, 1.875, 12.894], [1.079, 9.005, 13.014], [6.85, 9.764, 12.052], [5.903, 10.492, 9.458], [9.848, 2.943, 7.836], [9.446, 10.3, 8.073], [6.078, 8.914, 9.748], [4.066, 5.213, 5.657], [1.678, 2.539, 11.328], [5.896, 3.523, 7.689], [5.955, 1.586, 5.764], [10.474, 4.151, 5.546], [6.244, 3.152, 6.143], [1.408, 8.662, 7.896], [2.59, 8.597, 5.656], [10.284, 9.016, 5.934], [8.441, 7.936, 7.433], [7.462, 3.9, 11.502], [9.751, 0.885, 10.454], [6.064, 0.06, 6.377], [7.864, 3.404, 5.957], [1.165, 8.214, 6.363], [2.559, 4.74, 5.209], [1.379, 4.453, 7.712], [7.364, 0.692, 9.421], [3.686, 9.818, 12.624], [1.242, 4.994, 6.161], [0.971, 6.608, 6.192], [2.558, 6.683, 9.268], [9.426, 1.486, 11.941], [8.812, 10.461, 9.559], [7.078, 7.124, 11.456], [6.978, 4.033, 9.932], [9.262, 3.897, 6.621], [3.867, 6.323, 8.45], [3.276, 9.319, 9.55], [5.434, 0.229, 7.877], [4.122, 8.143, 6.062], [1.096, 8.272, 10.556], [6.134, 4.733, 8.75], [9.126, 5.378, 7.263], [7.634, 10.082, 6.22], [3.843, 5.244, 7.256], [3.818, 2.3, 17.868], [5.93, 7.978, 21.632], [5.929, 10.701, 21.438], [10.718, 2.899, 18.082], [9.43, 7.977, 21.63], [7.682, 5.491, 23.393], [9.943, 5.45, 16.077], [0.54, 4.984, 17.947], [9.432, 10.7, 21.439], [0.679, 3.05, 23.443], [9.43, 4.198, 23.02], [9.447, 5.734, 19.281], [7.716, 2.621, 17.935], [4.179, 5.492, 23.393], [9.428, 2.726, 21.63], [2.224, 6.406, 14.957], [4.179, 8.3, 23.445], [7.679, 3.05, 23.449], [9.531, 10.661, 19.354], [0.481, 1.814, 19.764], [8.788, 6.585, 17.504], [9.431, 9.447, 23.022], [0.68, 8.299, 23.445], [0.681, 10.742, 23.396], [2.073, 0.39, 14.547], [2.43, 6.194, 18.73], [5.927, 3.297, 18.546], [6.436, 0.996, 17.514], [7.622, 6.609, 19.807], [8.64, 5.687, 14.498], [0.738, 9.78, 18.997], [0.679, 5.492, 23.393], [2.43, 4.197, 23.02], [7.032, 7.677, 18.102], [4.083, 6.555, 19.864], [6.853, 0.174, 14.551], [7.68, 10.74, 23.396], [4.292, 1.097, 19.686], [3.521, 4.236, 18.82], [9.432, 5.451, 21.436], [6.201, 7.71, 16.221], [2.431, 10.7, 21.438], [5.93, 5.452, 21.437], [5.93, 2.726, 21.633], [0.606, 7.166, 15.908], [5.93, 4.198, 23.02], [7.679, 6.862, 21.92], [5.43, 8.96, 18.584], [9.435, 1.281, 17.685], [0.679, 6.675, 19.806], [2.43, 2.726, 21.631], [3.904, 5.237, 14.545], [4.18, 3.05, 23.446], [4.18, 1.611, 21.921], [5.304, 4.951, 19.467], [7.68, 8.299, 23.447], [2.429, 5.451, 21.437], [2.43, 9.447, 23.021], [5.793, 6.014, 17.92], [8.006, 9.377, 18.908], [0.679, 6.862, 21.919], [5.931, 9.448, 23.022], [0.678, 1.611, 21.92], [2.43, 7.978, 21.629], [4.18, 10.741, 23.397], [3.073, 0.26, 17.637], [4.422, 2.22, 16.053], [2.705, 9.846, 19.314], [1.016, 4.796, 14.977], [7.679, 1.612, 21.922], [4.179, 6.862, 21.919], [6.169, 10.627, 19.271], [2.597, 8.145, 18.384], [6.203, 2.581, 14.451], [5.905, 6.68, 13.985], [4.963, 9.94, 16.051], [3.303, 6.184, 16.747], [2.952, 0.845, 8.755], [7.768, 1.443, 19.775], [8.205, 8.404, 13.726], [8.911, 3.823, 19.123], [5.23, 5.991, 15.927], [4.88, 0.758, 10.442], [1.116, 9.476, 16.508], [2.486, 2.8, 14.687], [2.966, 8.466, 14.836], [7.574, 6.622, 13.365], [6.275, 4.567, 15.862], [1.923, 2.625, 17.178], [4.197, 5.402, 12.168], [9.129, 3.564, 16.604]]}, "run_times": ["melt and quench of 2 cells with the learned potential PET-MAD, 64 runs (163 atoms): 3,030 to 8,620 s each on 4 vCPUs (AMD EPYC, Intel Xeon).", "r²SCAN relaxation, 128 runs (163 atoms): 146 to 1,236 s each on 16 vCPUs (AMD EPYC, Intel Xeon).", "HSE06 single point, 4 runs (163 atoms): 432 to 804 s each on 16 vCPUs (AMD EPYC)."]}